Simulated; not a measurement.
{"formula": "Sr2Pt4Bi3Sb", "space_group": "P-4m2", "property": "orbital make-up of the electronic states", "method": {"name": "r²SCAN+rVV10, with Löwdin's projections of the states", "program": "our DFT code", "known_error": "In our tests on 61 crystals, our DFT code and VASP agreed within 0.05 eV on a centre and 1 point on a share nine times in ten, but another choice of orbitals often changes a share by 10 to 60% of itself, and typically moves a centre by 0.1 eV, or by 0.3 for an early metal's d and 0.7 for a metal's p."}, "notes": ["Our DFT code projects the states on free atoms' orbitals, made orthogonal by Löwdin's method, and our own script averages over energy, so counts and shares are approximate.", "A shell's centre is the mean energy of the middle 80% of its filled states, over all its element's atoms, and its marks are the means around their 10% and 90% points. Its count includes its share of the bonds, so a formally empty shell has one too.", "Energies are from the Fermi level, and states are counted down to −12 eV, or −17 for Bi 6s, Bi 6p, Sb 5s and Sb 5p. A shell may have gaps between its marks, so its centre is a mean and needn't be a level. Weight in a distant band can pull a mark far out, and the centre too.", "Densities of states are of both spins, and are converged to about 5%, except beside narrow peaks and in dips. Those at the Fermi level are averaged over about 0.1 eV, so beside a steep edge they take in its tail.", "The rest of the states lies in shells that aren't named, such as most elements' outer s, or in no orbital, as between the atoms. Most metals' empty p shells aren't projected on, so their neighbours' counts and shares take in part of that weight.", "The empty d shell of Sr is projected on for the shares, and not for the counts.", "The d shell of Sr is wide enough to take in part of the neighbours' states, so its weight at the Fermi level can be too high.", "These states are calculated without spin–orbit coupling, which would split Bi 6p, Pt 5d and Sb 5p."], "values": {"filled_shells": {"Pt 5d": {"electrons_per_atom": 9.2, "centre_eV": -3.29, "lower_mark_eV": -4.9, "upper_mark_eV": -1.6}, "Bi 6s": {"electrons_per_atom": 1.8, "centre_eV": -11.48, "lower_mark_eV": -12.5, "upper_mark_eV": -4.6}, "Bi 6p": {"electrons_per_atom": 3.5, "centre_eV": -3.7, "lower_mark_eV": -5.9, "upper_mark_eV": -0.6}, "Sb 5s": {"electrons_per_atom": 1.7, "centre_eV": -9.72, "lower_mark_eV": -11.4, "upper_mark_eV": -3.0}, "Sb 5p": {"electrons_per_atom": 3.6, "centre_eV": -3.72, "lower_mark_eV": -6.4, "upper_mark_eV": -0.8}}, "states_at_the_fermi_level_per_eV_per_atom": 0.47, "mean_states_per_eV_per_atom_in_ranges_from_the_fermi_level": {"−1.5 to 0 eV": 0.54, "−0.3 to 0 eV": 0.49, "0 to 0.3 eV": 0.43, "0 to 1.5 eV": 0.35}, "shares_at_the_fermi_level_percent": {"Bi 6p": 32, "Pt 5d": 29, "Sr 4d": 17, "Sb 5p": 7, "Bi 6s": 3, "Sb 5s": 2, "the rest": 10}, "states_at_the_fermi_level_per_eV_per_atom_of_its_element": {"Sr 4d": 0.4, "Pt 5d": 0.34, "Bi 6s": 0.045, "Bi 6p": 0.5, "Sb 5s": 0.11, "Sb 5p": 0.33}}, "structure": {"cell": {"a": 4.847, "c": 10.555}, "sites": [["Sr", "2g", 0, 0.5, 0.2388], ["Pt", "1a", 0, 0, 0], ["Pt", "1b", 0.5, 0.5, 0], ["Pt", "2g", 0, 0.5, 0.6184], ["Bi", "1c", 0.5, 0.5, 0.5], ["Bi", "2g", 0, 0.5, 0.8746], ["Sb", "1d", 0, 0, 0.5]], "relaxed_in": "r²SCAN+rVV10", "starting_structure": "a calculated one from the Alexandria database"}, "ground_state": {"method": "r²SCAN+rVV10", "program": "our DFT code", "energy_above_hull_meV_per_atom": 65, "magnetic_order": "none"}, "notes_on_the_results": {"notes": ["Within 1.5 eV of the Fermi level the density of states, per eV and atom and averaged over about 0.1 eV, is highest (0.69) at −1.15 eV. Within 1.5 eV of the Fermi level it is lowest (0.25) at +0.75 eV."]}, "run_times": {"this_property": ["Our DFT code, r²SCAN+rVV10 single point with density of states, 2 runs (10 atoms, 256 k-points, 1,372-point k-mesh for the density of states): 32 to 45 s each on 16 vCPUs (AMD EPYC).", "Of these, the runs added for the analysis of the shells (methods run: r²SCAN+rVV10) used 12 vCPU-minutes.", "Of these, the runs added for the analysis of the Fermi level (methods run: r²SCAN+rVV10) used 8.5 vCPU-minutes.", "A calculation may also rest on runs that weren't added for it."]}}